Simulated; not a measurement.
{"formula": "LiTa3O8", "space_group": "P2_1/c", "property": "Seebeck coefficient against doping and temperature", "of": {"carriers": "holes"}, "method": {"name": "Boltzmann equation at a constant relaxation time, on HSE06's bands with spin–orbit coupling, as our own script fitted them to its levels and r²SCAN's", "program": "The DFT code and BoltzTraP2 26.3.1", "known_error": "In our only tests with gaps over 1 eV in r²SCAN, on three oxides and TiCoSb, whose gaps reach 2.2 eV, it fell short of all 14 measured coefficients, typically by a third. Our checks add no k-points between the lines that a note describes, so a value can occasionally be off by several times what they show, above all where many bands cross near an edge, as in a supercell."}, "notes": ["Each mass is that of one parabolic band with as many holes and the same conductivity or Seebeck coefficient.", "The values without an axis are for grains of all orientations side by side. In so low a symmetry the axes are the conductivity's principal ones, which are found anew at each doping and temperature.", "While one sign of carrier conducts, the coefficient depends on how the relaxation time changes with energy, and not on its length. The second set of values has scattering in proportion to the density of states, which in doped crystals missed measurements by more, nearly always falling short, and sometimes had the wrong sign.", "The highest power factor is sought among the dopings of 10¹⁷ to 10²¹ per cm³ that give the coefficient the carriers' own sign, and leave the Fermi level within 0.5 eV of the gap.", "Doping only moves the Fermi level in the static crystal's bands, which is crude at 10²¹ per cm³. Phonon drag and polarons are left out, and whether the crystal can be so doped or so heated isn't calculated.", "The remaining notes are on the crystal's structure and ground state.", "In a wide-gap oxide of Ti, V, Nb, Ta, Mo or W, the gap in r²SCAN is typically 0 to 15% below the measured edge of absorption, by our tests."], "structure": {"cell": {"a": 7.463, "b": 5.045, "c": 15.269, "beta": 107.26}, "sites": [["Li", "4e", 0.237, 0.2438, 0.0786], ["Ta", "4e", 0.0105, 0.7405, 0.1627], ["Ta", "4e", 0.2517, 0.7431, 0.4225], ["Ta", "4e", 0.498, 0.7387, 0.1666], ["O", "4e", 0.0005, 0.0634, 0.0983], ["O", "4e", 0.0854, 0.5882, 0.7844], ["O", "4e", 0.1477, 0.0652, 0.4513], ["O", "4e", 0.2345, 0.6003, 0.1545], ["O", "4e", 0.2769, 0.085, 0.8455], ["O", "4e", 0.3544, 0.6059, 0.5392], ["O", "4e", 0.4182, 0.0669, 0.2182], ["O", "4e", 0.4605, 0.5785, 0.8985]], "relaxed_in": "r²SCAN", "starting_structure": "a calculated one from the Materials Cloud three-dimensional crystals database, as copied in the data set Massive Atomic Diversity"}, "values": {"net_doping_per_cm3": [1e+18, 1e+19, 1e+20, 1e+21], "seebeck_coefficient_microvolt_per_K": {"300 K": [659, 461, 267, 97], "600 K": [758, 560, 362, 173], "900 K": [813, 615, 417, 223]}, "seebeck_coefficient_with_scattering_by_density_of_states_microvolt_per_K": {"300 K": [586, 388, 196, 31], "600 K": [693, 494, 297, 106], "900 K": [752, 554, 356, 161]}, "seebeck_coefficient_by_axis_microvolt_per_K": {"best conducting": {"300 K": [641, 443, 248, null], "600 K": [null, null, null, null], "900 K": [null, null, null, null]}, "second": {"300 K": [691, 493, 297, 120], "600 K": [780, 582, 384, 193], "900 K": [827, 628, 430, 234]}, "third": {"300 K": [693, 496, 303, 130], "600 K": [783, 585, 387, 195], "900 K": [837, 639, 441, 246]}}, "conductivity_over_relaxation_time_1e18_per_ohm_m_s": {"300 K": [0.0085, 0.084, 0.8, null], "600 K": [null, null, null, null], "900 K": [null, null, null, null]}, "conductivity_over_relaxation_time_by_axis_1e18_per_ohm_m_s": {"best conducting": {"300 K": [0.016, 0.16, 1.5, null], "600 K": [null, null, null, null], "900 K": [null, null, null, null]}, "second": {"300 K": [0.0061, 0.061, 0.59, 4.8], "600 K": [0.0035, 0.035, 0.34, 3.0], "900 K": [0.0023, 0.023, 0.22, 2.1]}, "third": {"300 K": [0.003, 0.03, 0.29, 2.5], "600 K": [0.0018, 0.018, 0.18, 1.5], "900 K": [0.0012, 0.012, 0.12, 1.1]}}, "fermi_level_below_the_valence_band_top_eV": {"300 K": [-0.14, -0.08, -0.02, 0.06], "600 K": [-0.36, -0.24, -0.12, 0.01], "900 K": [-0.6, -0.42, -0.24, -0.06]}, "conductivity_mass_in_electron_masses": {"300 K": [3.3, 3.3, 3.5, null], "600 K": [null, null, null, null], "900 K": [null, null, null, null]}, "seebeck_mass_in_electron_masses": {"300 K": [3.6, 3.6, 3.6, 3.5], "600 K": [3.9, 3.9, 3.9, 3.8], "900 K": [4.0, 4.0, 4.0, 3.9]}, "highest_power_factor_over_relaxation_time_1e10_W_per_m_K2_s": {"300 K": null, "600 K": null, "900 K": null}, "doping_at_that_power_factor_per_cm3": {"300 K": null, "600 K": null, "900 K": null}, "seebeck_coefficient_at_that_power_factor_microvolt_per_K": {"300 K": null, "600 K": null, "900 K": null}, "gap_of_these_bands_eV": 5.22}, "ground_state": {"method": "r²SCAN", "program": "dft", "energy_above_hull_meV_per_atom": 0, "magnetic_order": "none"}, "notes_on_the_results": {"notes": ["The bands are r²SCAN's, corrected by a fit to HSE06's own levels at 35 k-points. Near the edges the fit misses a point that is left out of it by about 4 meV, on average.", "The bands have a gap of 5.22 eV, against a gap of 4.14 eV in r²SCAN with spin–orbit coupling.", "The sums count the calculated bands' states within 1.2 eV of the band edges, with BoltzTraP2's limit on the Fermi function's argument (fd._FD_XMAX) set to 60. For the second set, our script finds the mean squared velocity at each energy in bins of 0.005 meV, on up to eight randomly shifted k-meshes.", "BoltzTraP2 interpolated the bands from 435 k-points that symmetry leaves distinct, and misses further points near the edges by about 2 meV. The crystal's lattice planes lie up to 14.6 Å apart, so each k-point near a band edge was put on a line of 16 across the zone, at right angles to those planes. As a check, the sums were repeated with lines of half as many, and with a Fourier series that is smoother from one line to the next, each time with other random shifts. That changes the given tables of Seebeck coefficients and conductivities by 5% or less, with a coefficient's size taken as at least 86 μV/K and at most 500. Any that it changes by over 5%, or doesn't give, is null, as is an axis's coefficient wherever its conductivity is. So is any mass or power factor that rests on one, or itself changes by over 10%, or whose best doping isn't settled."]}, "run_times": {"this_property": ["r²SCAN+SOC single point with band energies, 5 runs (48 atoms, 18 k-points): from 29 s (bands at 5 k-points) to 96 s (bands at 39 k-points) on 16 vCPUs (AMD EPYC), summing to 5.3 min.", "Gaussian-process model of a hybrid's correction to the bands, 3 runs: 1 to 2 s each on 4 vCPUs (AMD EPYC), summing to 5 s.", "HSE06+SOC single point with band energies, 5 runs (48 atoms, 8 k-points, bands at 6 k-points, light settings): 2.6 to 3.8 min each on 32 vCPUs (AMD EPYC), summing to 15 min.", "r²SCAN+SOC single point with band energies, 9 runs (48 atoms, 18 k-points): from 95 s to 8.9 min (both of those: bands at 41 k-points) on 16 vCPUs (Intel Xeon), summing to 36 min.", "BoltzTraP2, band interpolation and Boltzmann transport, 3 runs (48 atoms, 42 bands): from 17 s (223 irreducible k-points) to 96 s (435 irreducible k-points) on 4 vCPUs, summing to 2.4 min.", "Together these used 19 vCPU-hours."]}}